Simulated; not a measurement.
{"formula": "Cs2Rb3ReO6", "space_group": "C2/m", "property": "refractive index and optical absorption", "method": {"name": "r²SCAN by independent particles, moved to HSE06's gap, without excitons, local fields, phonons or spin–orbit coupling", "program": "dft", "known_error": "In our tests on 54 crystals with direct gaps over 1.2 eV, it missed the refractive index measured below the gap by 3% on average, while Abbe numbers were about a quarter too high, and absorption near the edge was often only half the measured."}, "notes": ["If p, d or f levels of Re form a band edge, spin–orbit coupling mixes them, which can brighten a weak or forbidden transition, though not one that parity forbids.", "The onsets share the error of HSE06's gap. In our tests on 25 oxides of early transition metals to which it gave 2 to 4 eV, HSE06 missed the measured gap, mostly an edge of absorption, by 0.4 eV on average, and was usually too wide.", "Coordinates of k are in the reciprocal axes of the conventional cell.", "The remaining notes are on the crystal's structure and ground state.", "The gap in r²SCAN is typically 20 to 30% too narrow, by our tests."], "caution": "Some of these results are doubtful; see the notes after them.", "values": {"refractive_index_at_long_wavelengths": 1.96, "electronic_permittivity": 3.83, "refractive_index_at_589_nm": 2.03, "refractive_index_at_589_nm_by_polarisation": {"at 10° from a": 2.01, "along b": 2.02, "nearly perpendicular to the ab plane": 2.06}, "birefringence_at_long_wavelengths": 0.044, "birefringence_at_589_nm": 0.055, "abbe_number": 16, "onset_of_direct_absorption_at_1_per_μm_eV": 3.97, "onset_above_band_gap_eV": 0.42, "onset_of_direct_absorption_at_10_per_μm_eV": 4.2, "direct_absorption_at_589_nm_per_μm": 0, "efficiency_of_an_ideal_solar_cell_0.5_μm_thick_by_direct_absorption_percent": 0.1}, "structure": {"cell": {"a": 6.651, "b": 11.599, "c": 6.648, "beta": 111.13}, "sites": [["Cs", "4g", 0, 0.3297, 0], ["Rb", "2a", 0, 0, 0], ["Rb", "4h", 0, 0.1666, 0.5], ["Re", "2d", 0, 0.5, 0.5], ["O", "4i", 0.3296, 0, 0.6767], ["O", "8j", 0.1802, 0.3846, 0.6776]], "relaxed_in": "r²SCAN", "starting_structure": "a calculated one from the Open Quantum Materials Database"}, "ground_state": {"method": "r²SCAN", "program": "dft", "energy_above_hull_meV_per_atom": 0, "magnetic_order": "none"}, "notes_on_the_results": {"notes": ["Every transition is moved up by 0.94 eV, which makes the least direct gap 3.60 eV, as in HSE06. The band gap in HSE06 is 3.55 eV, and without phonons nothing is absorbed between the two.", "The transition across r²SCAN's least direct gap, at the zone-boundary point k = (0, 1, 0), is forbidden or nearly so: its Kane energy 2|p|²/m is under 0.01 eV. The first transition at that point whose mean Kane energy is 1 eV or more lies 1.03 eV higher.", "Direct absorption that is under 1 per μm, but can still matter in a thick piece, begins at the least direct gap of 3.60 eV.", "The polarisations' onsets lie close together: their spread, from where one reaches 1 per μm to where all do, is 0.05 eV.", "Up to 11 eV, the mean ε₂, smoothed by 0.1 eV, has peaks of 10 at 4.7 eV, 2.6 at 6.2 eV and 2.5 at 9.3 eV.", "Spin–orbit coupling, which is left out, narrows the least direct gap by 0.05 eV, and may move the onsets by as much."]}, "run_times": {"this_property": ["HSE06 single point with band energies (12 atoms, 36 k-points, bands at 5 k-points): 22 s on 16 vCPUs (Intel Xeon).", "r²SCAN single point with independent-particle optics (12 atoms, 80 k-points, 100 bands, k·p interpolation between the k-points): 1.7 min on 4 vCPUs (Intel Xeon).", "r²SCAN single point with independent-particle optics (12 atoms, 80 k-points, 1 k-point for the optics, 28 empty bands): 36 s on 4 vCPUs (Intel Xeon).", "Together these used 15 vCPU-minutes."]}}